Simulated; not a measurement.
{"material": "amorphous SiO₂/largely crystalline HfO₂ with an oxide layer of 75% Lu and 25% Nb", "family": "dipole layers between amorphous silica and largely crystalline hafnia", "design": {"dopant": "Lu", "codopant": "Nb", "share": 25}, "added_cations_1e14_per_cm2": {"Lu": 5.44, "Nb": 1.81}, "method": "Learned potentials made this structure. NEP89 quenched the two films, and PET-MAD relaxed them, and then, with every mass set to 25 u, melted the middle of the stack at 5000 K, held it at 3200 K for 4.5 ps, cooled it to 1400 K in 9 ps and then to 100 K, and relaxed it. r²SCAN at 500 eV (PAW, Γ point, dipole correction) then relaxed it for up to 12 steps, towards 0.12 eV/Å. Atoms tagged 0 stayed where the potentials put them, and those tagged 2 moved as one body. The undoped stacks' and crystalline oxides' values were calculated beforehand in the DFT code, with the same PAW files. A threshold shift is the vacuum step of a blank, which is the same stack with a layer of HfO₂, less this stack's.", "check_against_measurements": "This method missed its check: for six elements, differences between mean shifts were 0.32 V off, where 0.25 was allowed and predicting no change gives 0.44. That supports a large change's direction, and not its size. The other quantities are unchecked. No measured shift was compared for Lu. No measured shift was compared for Nb.", "limits": "There is no silicon channel, gate metal or fixed charge, and the layer was put at the interface by hand. The potentials have no explicit long-range electrostatics. PET-MAD's energies favour large dipoles more than r²SCAN's do, so it probably exaggerates differences between layers. The slab's free faces can set its gap. The melt's height is fixed by an assumed volume for each oxide, which the added thickness mostly repeats.", "note": "This is one small glass. Its step scatters from glass to glass by 0.6 to 1.2 V, depending on the layer, so only the mean of many is a prediction. A state's shares are as the DFT code divides it among the atoms, and another division would give other shares.", "zero_of_the_shifts": "The blank only adds HfO₂ to HfO₂, which should shift nothing, yet its vacuum step lies 0.26 ± 0.05 V from that of the stack with no layer, for an unknown cause. So the zero of these shifts is unsure by about that much, and those from the blank were mostly more negative than the measured ones. This layer's mean shift is negative from the blank and positive from the stack with no layer, so the calculation doesn't show which way it moves a threshold.", "threshold_shift_of_all_cells_V": {"mean": -0.088, "standard_error": 0.078, "cells": 126, "mean_from_the_stack_with_no_layer": 0.186}, "r2SCAN": {"vacuum_step_hafnia_less_silica_eV": -0.312, "slab_gap_eV": 3.69, "highest_filled_state_shares": {"O": 0.95, "Si": 0.0, "Hf": 0.05, "Nb": 0.0, "Lu": 0.0}, "lowest_empty_state_shares": {"O": 0.35, "Si": 0.0, "Hf": 0.04, "Nb": 0.6, "Lu": 0.02}, "threshold_shift_V": -1.272, "largest_force_left_eV_per_angstrom": 0.077, "dopants": {"Lu": {"effective_coordination_number": 5.7, "oxygen_bond_angstrom": 2.238, "share_of_its_oxygens_on_Si": 0.42, "share_of_its_oxygens_on_Hf": 0.58}, "Nb": {"effective_coordination_number": 4.4, "oxygen_bond_angstrom": 1.916, "share_of_its_oxygens_on_Si": 0.11, "share_of_its_oxygens_on_Hf": 0.56}}, "Si_O_Si_bridges": 40, "oxygens_on_one_Si": 15, "O_O_bonds": 0}, "structure_from_the_learned_potentials": {"cell_angstrom": [10.5, 10.5, 29.0], "elements": "O O Si O O O O Si O O O Si O O O Si O Si Si O O O O O O O Si O Si Si O O O Si O O Si O Si O Si O O O O Si O O Si O Si O O O O Si O O Si O O Si Si O O Si Si O Si Si O O O Hf O Hf O Hf Hf Hf Hf Hf O O O O O Hf O O O O O O O Hf O Hf O Hf O Hf O O Hf O Hf O Hf O O O Hf O O O O Hf O O O O O Hf O Hf Hf O O O Hf O Hf O O O O Hf O Hf O O O O O Nb O O Lu O O O O Lu O Lu O Lu O O O O Lu O Lu Nb", "tags": "0111011001111001111101001101100101010000011001100000110001111011000011011112221212222212111212112221222111221211112221221212112112111111222221211111111111111111111111", "positions_angstrom": [[8.967, 6.445, 8.162], [1.111, 1.208, 15.23], [10.408, 3.768, 11.279], [5.212, 6.512, 9.851], [9.405, 0.626, 8.048], [9.961, 9.769, 15.418], [9.476, 4.58, 10.228], [9.169, 3.607, 6.293], [5.308, 5.463, 5.334], [3.251, 5.356, 11.868], [5.662, 7.421, 12.188], [6.434, 6.662, 10.989], [0.461, 3.046, 16.572], [7.286, 8.563, 7.925], [1.901, 3.538, 7.575], [8.76, 1.464, 11.736], [8.494, 0.507, 10.444], [2.021, 4.393, 8.958], [9.637, 10.39, 9.466], [2.804, 9.293, 9.515], [4.008, 9.13, 7.414], [3.572, 4.736, 9.102], [6.119, 5.39, 7.767], [0.86, 5.498, 8.835], [2.774, 0.68, 11.127], [6.212, 10.474, 14.163], [3.455, 10.267, 8.41], [7.567, 4.32, 13.992], [1.901, 9.836, 10.763], [6.698, 5.622, 6.215], [3.082, 10.198, 5.252], [0.557, 0.019, 10.18], [2.336, 0.606, 7.586], [4.787, 0.254, 13.359], [7.866, 4.524, 5.868], [10.208, 2.192, 11.408], [9.377, 0.523, 6.421], [7.292, 7.122, 5.859], [1.704, 3.716, 5.972], [3.676, 7.601, 5.119], [1.979, 0.696, 5.991], [1.827, 8.648, 11.802], [1.688, 7.947, 15.565], [3.804, 6.419, 7.299], [4.608, 0.813, 8.933], [2.955, 3.811, 11.884], [5.202, 0.78, 11.844], [8.884, 2.026, 5.968], [8.414, 7.812, 8.836], [9.402, 3.874, 7.878], [4.685, 5.792, 8.49], [0.396, 0.261, 5.843], [1.54, 3.825, 10.624], [2.409, 3.259, 13.29], [2.661, 4.949, 5.409], [9.754, 5.168, 8.783], [0.123, 4.007, 5.61], [9.69, 4.443, 12.576], [7.784, 5.226, 15.315], [3.843, 6.751, 14.428], [7.654, 7.421, 10.226], [7.172, 8.71, 6.292], [8.009, 4.256, 12.461], [3.98, 2.884, 10.982], [8.358, 9.813, 5.922], [4.127, 9.036, 5.798], [3.829, 6.07, 5.716], [2.122, 2.226, 5.415], [2.659, 6.627, 15.541], [4.202, 1.291, 10.654], [5.762, 9.239, 5.626], [9.607, 8.795, 9.171], [3.856, 9.648, 20.182], [2.242, 3.091, 15.392], [7.216, 4.534, 20.199], [3.913, 9.5, 22.346], [0.411, 5.619, 23.826], [2.16, 1.664, 23.45], [2.116, 0.271, 19.709], [7.408, 4.256, 22.356], [2.264, 5.667, 19.748], [2.161, 6.916, 23.454], [9.151, 5.667, 21.875], [7.413, 8.064, 23.881], [9.149, 0.416, 21.863], [0.411, 8.062, 23.877], [2.372, 9.712, 17.946], [0.41, 4.253, 22.352], [3.82, 1.66, 19.666], [8.81, 0.548, 13.039], [3.081, 1.792, 16.908], [5.664, 8.386, 22.066], [4.043, 3.993, 16.134], [2.16, 5.666, 21.871], [5.8, 7.206, 17.879], [7.347, 8.549, 18.278], [7.408, 2.811, 23.879], [7.41, 9.502, 22.347], [9.157, 3.14, 22.063], [3.927, 3.074, 18.219], [9.16, 8.386, 22.062], [0.41, 9.501, 22.348], [7.405, 0.369, 23.821], [7.428, 1.858, 19.942], [7.422, 3.454, 18.502], [7.607, 9.836, 19.931], [9.156, 1.666, 23.449], [5.659, 3.14, 22.065], [0.23, 3.527, 18.542], [5.662, 5.668, 21.873], [2.197, 4.142, 18.356], [0.862, 6.598, 18.642], [5.712, 0.769, 19.763], [0.456, 4.631, 20.294], [3.912, 0.366, 23.82], [2.162, 3.137, 22.06], [0.411, 2.81, 23.872], [9.276, 0.688, 19.677], [5.658, 0.417, 21.861], [3.911, 8.061, 23.877], [5.827, 2.03, 17.951], [2.161, 8.387, 22.062], [3.944, 4.47, 20.262], [5.662, 6.915, 23.459], [3.985, 1.085, 14.518], [5.23, 5.54, 16.544], [5.658, 1.662, 23.45], [9.099, 4.722, 18.371], [0.674, 1.801, 19.557], [0.402, 0.369, 23.819], [4.005, 8.523, 18.192], [5.576, 9.894, 18.297], [5.663, 5.984, 19.837], [5.461, 4.595, 18.324], [3.497, 6.685, 16.982], [7.115, 4.351, 16.535], [7.407, 5.62, 23.837], [9.159, 6.917, 23.458], [3.907, 2.809, 23.879], [3.911, 4.253, 22.353], [2.158, 0.414, 21.867], [0.384, 9.815, 20.264], [3.91, 5.619, 23.828], [3.827, 7.023, 19.643], [9.083, 2.231, 18.14], [9.988, 1.185, 16.423], [7.749, 2.742, 11.881], [7.114, 5.283, 11.57], [5.619, 0.5, 16.282], [4.093, 9.286, 13.328], [7.225, 9.434, 16.284], [6.526, 6.334, 15.215], [9.797, 10.441, 17.859], [3.453, 7.377, 12.331], [7.897, 8.364, 13.817], [5.78, 8.171, 14.359], [7.284, 7.187, 19.911], [9.304, 6.308, 19.732], [1.736, 5.292, 15.522], [9.032, 7.669, 17.98], [8.362, 1.369, 15.641], [4.382, 9.22, 16.166], [2.452, 10.082, 15.666], [9.191, 5.873, 15.541], [0.008, 6.992, 16.651], [8.334, 9.937, 14.557]]}, "structure_after_r2SCAN": {"cell_angstrom": [10.5, 10.5, 29.0], "elements": "O O Si O O O O Si O O O Si O O O Si O Si Si O O O O O O O Si O Si Si O O O Si O O Si O Si O Si O O O O Si O O Si O Si O O O O Si O O Si O O Si Si O O Si Si O Si Si O O O Hf O Hf O Hf Hf Hf Hf Hf O O O O O Hf O O O O O O O Hf O Hf O Hf O Hf O O Hf O Hf O Hf O O O Hf O O O O Hf O O O O O Hf O Hf Hf O O O Hf O Hf O O O O Hf O Hf O O O O O Nb O O Lu O O O O Lu O Lu O Lu O O O O Lu O Lu Nb", "tags": "0111011001111001111101001101100101010000011001100000110001111011000011011112221212222212111212112221222111221211112221221212112112111111222221211111111111111111111111", "positions_angstrom": [[8.967, 6.445, 8.162], [1.419, 1.131, 15.055], [10.515, 3.769, 11.202], [5.245, 6.499, 9.835], [9.405, 0.626, 8.048], [10.308, 9.442, 15.195], [9.506, 4.594, 10.228], [9.169, 3.607, 6.293], [5.308, 5.463, 5.334], [3.354, 5.401, 11.836], [5.72, 7.434, 12.142], [6.473, 6.64, 10.96], [0.781, 3.121, 16.254], [7.286, 8.563, 7.925], [1.901, 3.538, 7.575], [8.908, 1.462, 11.648], [8.52, 0.468, 10.42], [2.033, 4.41, 8.938], [9.669, 10.36, 9.448], [2.832, 9.293, 9.524], [4.008, 9.13, 7.414], [3.58, 4.742, 9.072], [6.119, 5.39, 7.767], [0.86, 5.498, 8.835], [2.812, 0.745, 11.07], [6.509, 10.528, 13.885], [3.455, 10.267, 8.41], [7.78, 4.414, 13.895], [1.96, 9.866, 10.78], [6.698, 5.622, 6.215], [3.082, 10.198, 5.252], [0.586, -0.041, 10.177], [2.336, 0.606, 7.586], [5.041, 0.329, 13.221], [7.866, 4.524, 5.868], [10.301, 2.201, 11.165], [9.377, 0.523, 6.421], [7.292, 7.122, 5.859], [1.704, 3.716, 5.972], [3.676, 7.601, 5.119], [1.979, 0.696, 5.991], [1.941, 8.722, 11.871], [2.174, 7.903, 15.146], [3.804, 6.419, 7.299], [4.608, 0.813, 8.933], [3.093, 3.847, 11.787], [5.307, 0.802, 11.678], [8.884, 2.026, 5.968], [8.414, 7.812, 8.836], [9.402, 3.874, 7.878], [4.685, 5.792, 8.49], [0.396, 0.261, 5.843], [1.629, 3.864, 10.576], [2.592, 3.195, 13.143], [2.661, 4.949, 5.409], [9.754, 5.168, 8.783], [0.123, 4.007, 5.61], [9.846, 4.398, 12.526], [8.192, 5.392, 15.123], [4.376, 6.663, 14.48], [7.682, 7.438, 10.227], [7.172, 8.71, 6.292], [8.148, 4.258, 12.363], [4.086, 2.931, 10.85], [8.358, 9.813, 5.922], [4.127, 9.036, 5.798], [3.829, 6.07, 5.716], [2.122, 2.226, 5.415], [3.041, 6.553, 15.449], [4.246, 1.328, 10.569], [5.762, 9.239, 5.626], [9.634, 8.777, 9.114], [4.219, 9.844, 19.83], [2.625, 3.135, 15.243], [7.612, 4.751, 19.89], [4.3, 9.726, 22.01], [0.798, 5.845, 23.49], [2.547, 1.89, 23.114], [2.507, 0.486, 19.335], [7.795, 4.482, 22.02], [2.613, 5.914, 19.352], [2.548, 7.142, 23.118], [9.538, 5.893, 21.539], [7.8, 8.29, 23.545], [9.536, 0.642, 21.527], [0.798, 8.288, 23.541], [2.71, 9.804, 17.615], [0.798, 4.479, 22.016], [4.236, 1.851, 19.44], [9.224, 0.568, 12.92], [3.314, 1.956, 16.841], [6.051, 8.612, 21.73], [4.469, 4.043, 15.902], [2.547, 5.892, 21.535], [6.112, 7.351, 17.6], [7.653, 8.682, 18.052], [7.795, 3.037, 23.543], [7.797, 9.728, 22.011], [9.544, 3.366, 21.727], [4.298, 3.28, 18.02], [9.547, 8.612, 21.726], [0.797, 9.727, 22.012], [7.792, 0.595, 23.485], [7.82, 2.056, 19.667], [7.802, 3.624, 18.234], [7.982, 10.032, 19.638], [9.543, 1.892, 23.113], [6.046, 3.366, 21.729], [0.62, 3.693, 18.217], [6.049, 5.894, 21.537], [2.547, 4.346, 18.007], [1.2, 6.867, 18.282], [6.114, 0.963, 19.456], [0.854, 4.854, 19.943], [4.299, 0.592, 23.484], [2.549, 3.363, 21.724], [0.798, 3.036, 23.536], [9.662, 0.862, 19.391], [6.045, 0.643, 21.525], [4.298, 8.287, 23.541], [6.202, 2.187, 17.662], [2.548, 8.613, 21.726], [4.286, 4.663, 19.905], [6.049, 7.141, 23.123], [4.328, 1.215, 14.399], [5.604, 5.658, 16.247], [6.046, 1.888, 23.114], [9.481, 4.844, 18.08], [1.048, 1.994, 19.244], [0.79, 0.595, 23.483], [4.357, 8.686, 17.966], [5.967, 10.06, 18.008], [6.011, 6.164, 19.519], [5.848, 4.748, 18.047], [3.755, 6.679, 16.928], [7.517, 4.534, 16.337], [7.794, 5.846, 23.501], [9.546, 7.143, 23.122], [4.294, 3.035, 23.543], [4.298, 4.479, 22.017], [2.545, 0.64, 21.531], [0.79, 10.032, 19.937], [4.298, 5.845, 23.492], [4.211, 7.238, 19.444], [9.459, 2.354, 17.833], [10.349, 1.286, 16.201], [7.881, 2.717, 11.864], [7.176, 5.249, 11.489], [6.04, 0.626, 16.026], [4.231, 9.402, 13.303], [7.536, 9.435, 15.958], [6.99, 6.528, 15.05], [10.171, 10.526, 17.582], [3.542, 7.411, 12.452], [8.15, 8.408, 13.46], [6.093, 8.281, 14.234], [7.624, 7.383, 19.634], [9.683, 6.466, 19.39], [2.173, 5.229, 15.232], [9.316, 7.816, 17.687], [8.706, 1.282, 15.406], [4.772, 9.301, 15.94], [2.849, 10.043, 15.289], [9.626, 6.015, 15.26], [0.263, 7.447, 16.262], [8.72, 9.854, 14.343]]}, "run_times": ["melt and quench of 2 cells with the learned potential PET-MAD, 64 runs (166 atoms): 3,004 to 6,030 s each on 4 vCPUs (AMD EPYC).", "r²SCAN relaxation, 127 runs (166 atoms): 113 to 1,209 s each on 16 vCPUs (AMD EPYC, Intel Xeon).", "HSE06 single point, 4 runs (166 atoms): 428 to 587 s each on 16 vCPUs (AMD EPYC)."]}